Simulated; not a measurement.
{"property": "adsorption energy beyond DFT", "adsorbate": "AlMe3", "adsorbate_name": "trimethylaluminium", "adsorbate_formula": "C3H9Al", "surface": "α-cristobalite SiO₂(101) with 4.9 single silanols per nm²", "series": ["Adsorption of the methylaluminium chlorides on α-cristobalite SiO₂(101) with 4.9 single silanols per nm², changing the number of Cl", "Adsorption of compounds of Al on α-cristobalite SiO₂(101) with 4.9 single silanols per nm², changing the ligands", "Adsorption of the compounds MMe3 on α-cristobalite SiO₂(101) with 4.9 single silanols per nm², changing the central atom M", "Adsorption of AlMe3 on hydroxylated crystalline oxides, changing the oxide", "Adsorption of AlMe3 on hydroxylated SiO₂, changing its form and face", "Adsorption of AlMe3 on the metals, nitrides and oxides that meet in selective deposition, changing the surface", "Adsorption of AlMe3 on α-cristobalite SiO₂(101), changing how the surface is ended"], "definition": "The energy of the slab with one adsorbate, less those of the relaxed clean slab and the free adsorbate, so that a negative one means binding. It has no zero-point, thermal or spin–orbit term.", "slab": "The slab was cut from the bulk crystal, with two sheets of tetrahedra. Its lowest layers are held at the bulk's places, and their cut bonds are capped with H. Its top was annealed with the learned potential PET-MAD-S 1.6, and r²SCAN+rVV10 then chose among several forms. Its cell has 64 O, 32 Si and 16 H, and one adsorbate on one side, which is 0.61 per nm².", "structures": "A value beyond DFT is from single points on r²SCAN+rVV10's lattice and structures, and not at its own minimum. The structure with the adsorbate is the lowest found in which it stays whole, from poses that learned potentials proposed. Its Al is bonded to 1 O of the surface.", "methods": {"RPA": "Exact exchange and the RPA's correlation on PBEsol's orbitals, with PAW, cutoffs of 570 eV for the orbitals and 200 eV for the response, and the DFT code's own corrections for that cutoff and for the mesh. It takes the whole slab, without spin, in a cell 24 Å high, with the Γ point, and the free adsorbate in a box. rSE adds renormalised single excitations.", "CCSD(T)-corrected": "The slab's value in RPA+rSE, plus CCSD(T)'s less RPA+rSE's on the slab's atoms that lie round the adsorbate, which are cut alike from the clean slab. With H on their 15 cut bonds they make a cluster of 3 separate pieces, H14O11Si6, H4Si and H2O. CCSD(T) is MP2, extrapolated from triple- and quadruple-zeta sets with half of the counterpoise correction, plus its difference from MP2 in the smaller set, with frozen cores, frozen natural orbitals and a tolerance of 1 meV. The sets are correlation-consistent, with diffuse functions on O. The cluster's RPA is extrapolated like its MP2, and its functionals take the larger set.", "the functionals": "Plane-wave PAW DFT, with a dipole correction and Gaussian smearing of 0.01 eV, extrapolated to none. r²SCAN+rVV10 relaxed the slabs at a cutoff of 570 eV with the Γ point. rev-vdW-DF2, RPBE-D3, HSE06-D3 and ωB97M-V are self-consistent single points on those structures, at 510 eV (570 for ωB97M-V). D3 is the dftd3 library's, with zero damping for RPBE and Becke–Johnson damping for HSE06. The free adsorbate is in a box, at Γ, relaxed from a conformer that the learned potential OrbMol chose. The DFT code's cutoffs are the middle of a smooth edge, and its single points have its search for lower electronic states. The slab's runs have no spin, and that with the adsorbate was tested for a magnetic state."}, "known_errors": {"beyond DFT": "This sort of face and adsorbate is unchecked against measurements. Against 14 measured energies of small molecules on hydroxylated silica, CCSD(T)-corrected erred by 0.43 eV (79%) on average, nearly all by binding too strongly, which missed our marks; r²SCAN+rVV10 erred by 0.51 eV (95%) in the same cases. All but one set a powder against the best site of one patch of glass, which is a hollow or a strained Si. In tests of convergence alone, a finer mesh or a higher response cutoff moved the RPA by 0.01 eV (1%) on average. A larger cluster moved the corrected value by 0.01 eV (1%). It also keeps the difference between RPA+rSE in plane waves and in Gaussians, which was 0.02 eV (2%) on average and 0.09 eV at most.", "the functionals": "Against 14 measured energies of small molecules on hydroxylated silica, r²SCAN+rVV10 failed our check. It missed them by 0.51 eV on average (95% of their mean), mostly binding too strongly, and changes between like cases by 0.30 eV (326%). The other methods' errors in the energies were 83% in rev-vdW-DF2, 78% in RPBE-D3, 101% in HSE06-D3 and 93% in ωB97M-V. All but one of those cases set a powder against the best site of a small patch of glass, which has deep hollows and strained Si. They leave out additions across a Si–O bond, by a rule made after the first results. On quartz, the one crystal, r²SCAN+rVV10's error was 5%. None of those adsorbates had Al. In 76 adsorptions of molecules on silicon and, less often, its oxide and nitride, mostly weak ones, the mean differences from our values corrected to CCSD(T) were 8% (0.05 eV) for r²SCAN+rVV10, 10% for rev-vdW-DF2, 12% for ωB97M-V, 15% for RPBE-D3 and 17% for HSE06-D3. In 70 random cases, two searches that were at least as thorough as this one differed by over 0.05 eV in five (by up to 1.2 eV, or about 50%), and in a sixth only one of them found a minimum with the molecule whole. So a lower structure is missed in a few per cent or more. In 25 cases, 1.3 to 2 times the area moved the energy by 0.02 eV on average (1%), and 0.19 at most. In 27 cases on nine crystalline faces, a slab half as thick again moved it by 0.01 eV on average (1%) and 0.08 at most, but on rutile TiO₂(110) the thickness moved it by up to 0.3 eV (12%)."}, "notes": ["The energies count from a single molecule, but its vapour can be largely dimers or larger clusters, from which it would bind less strongly."], "adsorption_energy_eV": {"CCSD(T)-corrected": -1.07, "RPA+rSE": -1.04, "RPA": -0.97, "r²SCAN+rVV10": -1.14, "rev-vdW-DF2": -0.96, "RPBE-D3": -0.87, "HSE06-D3": -1.16, "ωB97M-V": -1.11}, "agreement": "All the methods agree on the sign.", "by_how_much_each_binds_more_than_that_CCSD(T)_value_percent": {"RPA+rSE": -3, "RPA": -9, "r²SCAN+rVV10": 7, "rev-vdW-DF2": -10, "RPBE-D3": -19, "HSE06-D3": 8, "ωB97M-V": 4}, "parts_of_RPA+rSE_eV": {"without_correlation": -0.45, "RPA_correlation": -0.52, "single_excitations": -0.07}, "the_cluster": {"adsorption_energy_on_it_alone_eV": {"r²SCAN+rVV10": -1.11, "ωB97M-V": -1.07, "Hartree–Fock": -0.53, "MP2": -1.02, "RPA": -0.9, "RPA+rSE": -1.01, "CCSD(T)": -1.03}, "the_slab's_CCSD(T)_value_with_r²SCAN+rVV10_in_place_of_RPA+rSE_eV": -1.06, "whole_counterpoise_correction_of_extrapolated_MP2_eV": 0.016, "largest_T1_diagnostic": 0.012, "structure": {"about": "In Å, with z along the outward normal. The cluster's last 15 H are its caps.", "adsorbate": ["Al 0.00 0.00 0.00", "C -1.43 1.38 -0.12", "H -1.42 2.10 0.70", "H -2.39 0.85 -0.10", "H -1.36 1.95 -1.05", "C 1.87 0.60 -0.33", "H 2.44 0.66 0.60", "H 1.89 1.58 -0.82", "H 2.39 -0.12 -0.98", "C -0.24 -1.49 1.25", "H -0.10 -1.19 2.29", "H -1.25 -1.93 1.21", "H 0.47 -2.31 1.07"], "cluster": ["O -0.39 -1.50 -4.27", "Si 1.74 1.46 -4.10", "Si -1.94 4.67 -4.03", "O 3.18 0.75 -3.96", "O -0.47 4.06 -3.81", "O 1.91 3.01 -3.68", "Si 1.09 4.40 -3.56", "Si 4.67 1.18 -3.50", "O -1.94 0.44 -3.47", "Si -0.55 -0.32 -3.20", "Si -4.22 2.86 -3.10", "Si 3.12 -3.53 -3.14", "O 0.66 0.73 -3.15", "O -2.97 3.88 -3.07", "O -4.28 -1.33 -2.05", "O 1.31 5.06 -2.09", "O 4.68 1.88 -2.04", "H -4.57 -0.43 -1.86", "H 2.22 5.04 -1.75", "H 4.10 1.50 -1.37", "O -0.52 -0.99 -1.68", "O -4.36 2.12 -1.67", "H -0.83 -1.90 -1.56", "H -3.57 2.08 -1.11", "H 0.23 -2.19 -4.50", "H 1.23 1.29 -5.48", "H -2.41 4.49 -5.42", "H -1.86 6.11 -3.65", "H 1.57 5.34 -4.60", "H 5.26 2.16 -4.45", "H 5.47 -0.08 -3.54", "H -2.62 0.48 -4.15", "H -4.06 1.85 -4.17", "H -5.47 3.60 -3.42", "H 3.33 -4.57 -4.18", "H 1.93 -2.72 -3.50", "H 4.30 -2.62 -3.07", "H 2.77 -4.16 -1.85", "H -4.38 -1.69 -2.93"]}}, "run_times": ["r²SCAN+rVV10 and ωB97M-V on capped clusters or the free adsorbate, in a quadruple-zeta basis, in the DFT code (52 atoms): 9 s on one H100.", "r²SCAN+rVV10 and ωB97M-V on capped clusters or the free adsorbate, in a quadruple-zeta basis, in the DFT code (13 atoms): 4 s on 16 vCPUs (AMD EPYC).", "MP2 on capped clusters or the adsorbate, in triple- and quadruple-zeta bases, in the DFT code (52 atoms): 129 s on one H200.", "MP2 on capped clusters or the adsorbate, in triple- and quadruple-zeta bases, in the DFT code (13 atoms): 5 s on 16 vCPUs (AMD EPYC).", "the RPA on PBEsol's orbitals, for capped clusters or the adsorbate, in triple- and quadruple-zeta bases, in the DFT code (52 atoms): 132 s on one H200.", "the RPA on PBEsol's orbitals, for capped clusters or the adsorbate, in triple- and quadruple-zeta bases, in the DFT code (13 atoms): 6 s on 16 vCPUs (AMD EPYC).", "CCSD(T) on capped clusters or the free adsorbate, in a triple-zeta basis, in the DFT code (52 atoms): 37 s on one H200.", "CCSD(T) on capped clusters or the free adsorbate, in a triple-zeta basis, in the DFT code (13 atoms): 8 s on 16 vCPUs (AMD EPYC).", "the RPA on PBEsol's orbitals, in the DFT code (125 atoms): 102 s on one H100.", "the RPA on PBEsol's orbitals, in the DFT code (112 atoms): 93 s on one H200.", "the RPA on PBEsol's orbitals, for the free adsorbate, in the DFT code (13 atoms): 27 s on one H100."]}